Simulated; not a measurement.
{"material": "amorphous Al₅₆Si₄₄ oxynitride with 29% N", "nominal_atomic_percent": {"Al": 22.38, "N": 17.41, "O": 42.62, "Si": 17.58}, "how_its_cells_were_made": "The learned potential PET-MAD-S 1.6 cooled 6 melts of about 100 atoms (starting temperature 3600 to 4000 K) at 79 to 89 K/ps, with its pressure corrected to DFT's, to 45% of their starting temperature, and then to 300 K in a few ps. VASP, in r²SCAN+rVV10 without spin, then relaxed each glass's atoms and volume at 0 K. Springs kept the hot anions from pairing. So fast a quench leaves more disorder than a real glass has, and the composition may really crystallise or unmix.", "cell": "Number 6 of 6. One cell's values scatter about the glass's.", "atoms_in_the_cell": {"Al": 23, "N": 17, "O": 43, "Si": 17}, "structure": {"method": "A learned potential's quench, last relaxed in r²SCAN+rVV10 by our DFT code.", "cubic_cell_side_angstrom": 10.377, "positions_angstrom": {"Al": [[9.85, 0.48, 6.38], [9.27, 7.14, 8.09], [10.07, 9.99, 1.78], [7.81, 4.56, 7.27], [8.81, 7.58, 1.78], [1.57, 0.13, 4.75], [0.18, 1.28, 9.4], [7.78, 5.72, 10.36], [7.71, 0.72, 8.37], [6.99, 9.64, 5.97], [4.61, 0.56, 4.11], [0.66, 3.43, 5.98], [10.13, 4.26, 8.72], [1.7, 3.91, 2.68], [4.0, 7.51, 0.35], [6.28, 3.71, 1.64], [3.04, 0.08, 9.73], [9.37, 4.43, 2.27], [10.06, 1.73, 3.62], [1.17, 8.17, 6.98], [3.41, 7.75, 3.64], [5.62, 3.21, 9.11], [2.69, 4.43, 9.94]], "N": [[3.33, 9.6, 4.59], [8.02, 3.4, 1.43], [7.1, 1.94, 9.62], [5.41, 7.65, 9.5], [8.66, 5.49, 8.72], [4.78, 1.97, 5.33], [6.85, 5.4, 5.83], [4.23, 7.05, 2.13], [6.95, 7.25, 2.82], [0.33, 1.71, 5.29], [0.07, 8.4, 1.04], [7.23, 0.9, 6.66], [10.02, 7.27, 6.44], [6.28, 9.83, 4.07], [5.18, 2.58, 0.64], [2.47, 3.12, 6.48], [4.85, 7.39, 4.92]], "O": [[2.83, 3.72, 1.27], [0.78, 5.43, 2.6], [8.92, 9.62, 5.44], [2.69, 8.57, 10.27], [6.2, 5.43, 0.98], [3.75, 3.36, 8.86], [2.54, 1.36, 0.5], [7.82, 8.22, 8.03], [1.25, 2.37, 8.56], [8.98, 5.85, 1.3], [6.36, 3.24, 7.39], [7.01, 9.97, 9.61], [3.35, 0.85, 8.14], [7.19, 2.96, 4.93], [5.37, 9.3, 6.66], [2.9, 8.11, 6.93], [4.26, 4.74, 5.19], [4.65, 6.14, 7.32], [0.17, 3.03, 2.53], [3.72, 5.89, 9.86], [1.17, 4.93, 9.41], [1.16, 10.18, 9.55], [6.0, 4.68, 3.21], [8.65, 4.75, 3.83], [7.44, 7.89, 5.35], [0.67, 0.23, 3.14], [0.74, 4.94, 5.07], [8.43, 1.24, 3.4], [4.69, 10.37, 10.35], [6.13, 4.95, 9.07], [9.71, 7.28, 3.85], [4.04, 1.33, 2.65], [9.46, 0.61, 8.12], [9.57, 3.8, 7.04], [6.66, 0.55, 1.66], [2.71, 3.21, 3.86], [7.81, 7.58, 0.15], [1.9, 7.2, 4.22], [0.52, 7.84, 8.71], [9.6, 2.88, 9.7], [0.96, 9.78, 6.26], [9.47, 0.92, 0.62], [8.54, 9.29, 2.45]], "Si": [[3.65, 2.16, 1.34], [2.74, 2.33, 7.92], [7.22, 4.5, 4.44], [0.66, 6.19, 4.07], [7.48, 0.06, 2.94], [5.74, 6.25, 2.31], [6.33, 8.05, 4.12], [1.01, 8.61, 10.09], [3.59, 3.24, 5.22], [4.04, 8.72, 6.0], [8.46, 2.29, 0.31], [6.93, 8.36, 9.39], [5.2, 5.86, 5.84], [9.12, 7.97, 5.26], [6.31, 2.18, 6.08], [5.03, 6.15, 8.86], [6.0, 0.88, 0.23]]}}, "density": {"method": "The volume that VASP's r²SCAN+rVV10 gave after the learned potential's quench.", "known_error": "It was 4% from the measured density (root mean square) in 45 oxide glasses and dense films.", "g_per_cm3": 3.01}, "thermal_conductivity": {"method": "Calculated by the harmonic theory of Allen and Feldman, in r²SCAN+rVV10 without spin, by our plane-wave PAW DFT code. That relaxed the cell's atoms again at its volume, to 0.003 eV/Å, and found its force constants by perturbation theory, at 500 eV and Γ. They were interpolated to 4×4×4 wavevectors, with the long-ranged forces of the Born charges. A mode's diffusivity sums its couplings to the others by the heat flux, and we gave that sum's delta function a Gaussian's standard deviation of 1.6 meV, which is four spacings of the lower half of the modes. The modes have Bose–Einstein statistics, and the structure is frozen at every temperature. Anharmonicity, the long free paths of sound waves, any electrons' heat and a film's interfaces are left out.", "known_error": "It usually reads low, and it failed its check on films. For about 55 bulk oxide glasses at room temperature, it gave a median 0.8 of the measured value, and 0.65 to 1.1 for eight in ten. About a quarter of those were measured as diffusivities, which we multiplied by our own heat capacities. For 19 oxide and nitride films the median was 0.8 too, but that range was 0.5 to 1.6, and it predicted the changes between one laboratory's films no better than assuming none. In–Zn and In–Ga–Zn oxides read 0.45 to 0.75, and no oxide of Hf or Zr could be checked. Other temperatures are nearly unchecked, and the cold values can be much lower still, as Si₃N₄'s was at 100 K.", "cautions": ["Some of these results are doubtful; see the notes after them."], "at_300_k_w_per_m_k": 1.28, "along_x_y_and_z_at_300_k_w_per_m_k": [1.38, 1.16, 1.29], "by_temperature_w_per_m_k": {"100 K": 0.516, "150 K": 0.8, "200 K": 1.01, "250 K": 1.16, "300 K": 1.28, "400 K": 1.43, "500 K": 1.52, "600 K": 1.57}, "notes_on_the_results": {"cautions": ["In this cell, halving or doubling the Gaussian changes the value at 100 K by 10%."]}}, "dielectric_response": {"method": "Perturbation theory in r²SCAN+rVV10 by our DFT code, on a shifted 2×2×2 mesh, with the ions' part from the harmonic modes at Γ. One soft mode can dominate that part in a cell.", "known_error": "These weren't themselves checked against measurements. In 356 oxide cells both constants were a median 2% above those of a method in VASP, whose static constant erred by about 25% against measured oxides. That one was 1.6 to 1.8 times too high for five of nine films with much La or Zr, and only 0.4 to 0.6 of the four highest measured constants, those of Nb₂O₅, SrTa₂O₆, LaLuO₃ and a bismuth borate.", "electronic_dielectric_constant": 3.11, "static_dielectric_constant": 8.04, "mean_born_charges_e": {"Al": 2.79, "N": -2.15, "O": -1.89, "Si": 3.17}}, "run_times": ["r²SCAN+rVV10 relaxation, perturbation theory with a field and Allen–Feldman sums in our DFT code (100 atoms): 312 s on 16 vCPUs (AMD EPYC)."]}